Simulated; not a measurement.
{"formula": "LaTe2S", "space_group": "Cmcm", "property": "plasma frequency and Fermi velocity", "method": {"name": "r²SCAN+rVV10", "program": "The DFT code and BoltzTraP2 26.3.1", "known_error": "In our tests on 28 metals, its plasma frequencies missed the measured ones by 13% in the median and were mostly too high, most of all in the magnets Fe and FeSn, at 1.7 and 2.6 times the measured."}, "notes": ["BoltzTraP2 interpolated the bands from 1116 irreducible k-points. The sums over the Fermi surface are at 300 K, without spin–orbit coupling. The plasma frequency is Drude's, unscreened. All electrons are taken to have one mean free path λ, which isn't calculated. Correlations that make electrons heavier are left out."], "structure": {"cell": {"a": 4.27, "b": 25.263, "c": 4.255}, "sites": [["La", "4c", 0, 0.1817, 0.25], ["Te", "4c", 0, 0.5746, 0.25], ["Te", "4c", 0, 0.9255, 0.25], ["S", "4c", 0, 0.2955, 0.25]], "relaxed_in": "r²SCAN+rVV10", "starting_structure": "a calculated one from the Open Quantum Materials Database"}, "values": {"plasma_frequency_eV": 6.48, "rms_fermi_velocity_1e5_m_per_s": 16.9, "resistivity_times_mean_free_path_1e-16_ohm_m2": 19.8, "lowest_plasma_frequency_eV": 0.23, "highest_plasma_frequency_eV": 7.95, "resistivity_times_mean_free_path_along_best_axis_1e-16_ohm_m2": 13.1, "resistivity_times_mean_free_path_along_worst_axis_1e-16_ohm_m2": null}, "ground_state": {"method": "r²SCAN+rVV10", "program": "dft", "energy_above_hull_meV_per_atom": 0, "magnetic_order": "none"}, "notes_on_the_results": {"notes": ["The plasma frequency is 7.95 eV along a, 7.91 along c and 0.23 along b, with a root mean square of 6.48. On their own k-mesh, these sums have 0.16 states per eV and atom at the Fermi level.", "The resistivity times λ is 13.1 × 10⁻¹⁶ Ω m² along a, 13.3 along c and 14000 along b, with a harmonic mean of 19.8. A product of over 999 isn't given as a value, since it is only rough, and the k-mesh's noise can make it far too low."]}, "run_times": {"this_property": ["r²SCAN+rVV10 single point with band energies, 7 runs (8 atoms, 243 k-points): from 10 s (bands at 75 k-points) to 23 s (bands at 1,116 k-points) on 16 vCPUs (AMD EPYC), summing to 1.8 min.", "BoltzTraP2, band interpolation and Boltzmann transport, 4 runs (8 atoms, 4 bands): from 9 s (422 irreducible k-points) to 10 s (1,116 irreducible k-points) on 4 vCPUs (AMD EPYC), summing to 39 s.", "Together these used 32 vCPU-minutes."]}}